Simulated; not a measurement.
{"formula": "RbAgCdS2", "space_group": "Cmme", "property": "refractive index and optical absorption", "method": {"name": "r²SCAN+rVV10 by independent particles, moved to HSE06's gap, without excitons, local fields, phonons or spin–orbit coupling", "program": "dft", "known_error": "In our tests on 54 crystals with direct gaps over 1.2 eV, it missed the refractive index measured below the gap by 3% on average, while Abbe numbers were about a quarter too high, and absorption near the edge was often only half the measured."}, "notes": ["The onsets share the error of HSE06's gap. In our tests on 80 compounds of Cu or Ag, HSE06 missed the measured gap by 0.35 eV on average, and was usually too narrow.", "The remaining notes are on the crystal's structure and ground state.", "r²SCAN+rVV10 puts Cu's and Ag's filled d levels too high, so such a compound's gap is typically 0.6 to 1.1 eV too narrow, and can close."], "caution": "The crystal's structure or ground state is in some doubt; see the notes after the results.", "values": {"refractive_index_at_long_wavelengths": 2.21, "electronic_permittivity": 4.89, "refractive_index_at_589_nm": 2.32, "refractive_index_at_589_nm_by_polarisation": {"along a": 2.33, "along b": 2.34, "along c": 2.3}, "birefringence_at_long_wavelengths": 0.018, "birefringence_at_589_nm": 0.036, "abbe_number": 14, "onset_of_direct_absorption_at_1_per_μm_eV": 3.32, "onset_above_band_gap_eV": 0.58, "onset_of_direct_absorption_at_10_per_μm_eV": 3.82, "direct_absorption_at_589_nm_per_μm": 0, "efficiency_of_an_ideal_solar_cell_0.5_μm_thick_by_direct_absorption_percent": 2.2}, "structure": {"cell": {"a": 6.255, "b": 13.939, "c": 5.977}, "sites": [["Rb", "4g", 0, 0.25, 0.2359], ["Ag", "4c", 0, 0, 0], ["Cd", "4b", 0.25, 0, 0.5], ["S", "8m", 0, 0.1166, 0.7136]], "relaxed_in": "r²SCAN+rVV10", "starting_structure": "a calculated one from the Alexandria database"}, "ground_state": {"method": "r²SCAN+rVV10", "program": "dft", "energy_above_hull_meV_per_atom": 9, "magnetic_order": "none"}, "notes_on_the_results": {"notes": ["Every transition is moved up by 0.63 eV, which makes the least direct gap 2.96 eV, as in HSE06. The band gap in HSE06 is 2.74 eV, and without phonons nothing is absorbed between the two.", "The transition across r²SCAN+rVV10's least direct gap, at Γ, is forbidden or nearly so: its Kane energy 2|p|²/m is under 0.01 eV. The first transition at that point whose mean Kane energy is 1 eV or more lies 0.65 eV higher.", "Direct absorption that is under 1 per μm, but can still matter in a thick piece, begins at the least direct gap of 2.96 eV.", "Some polarisation reaches 1 per μm at 3.14 eV, and at 3.62 eV all of them do, a spread of 0.48 eV. By axis, it is first reached at 3.58 eV along a, 3.14 eV along b and 3.62 eV along c.", "Up to 10 eV, the mean ε₂, smoothed by 0.1 eV, has peaks of 7.9 at 5.0 eV and 6.9 at 6.0 eV.", "Sunlight (AM1.5G) offers 3.6 mA/cm² above the band gap of 2.74 eV, of which a film 500 nm thick on a mirror, with no reflection at its front, absorbs 1.0 by direct transitions. With only the radiative loss of a perfect absorber with that gap, a film's efficiency would be 2.2%.", "The remaining notes are on the crystal's structure and ground state.", "The crystal's relaxation moved far from the starting structure.", "The crystal's relaxation began in space group P2/c with 10 atoms in the primitive cell, and ended within 0.03 Å of the higher symmetry of space group Cmme."]}, "run_times": {"this_property": ["HSE06 single point with band energies (10 atoms, 36 k-points, bands at 2 k-points): 14 s on 16 vCPUs (Intel Xeon).", "r²SCAN+rVV10 single point with independent-particle optics (10 atoms, 72 k-points, 36-point k-mesh for the optics, 108 bands, k·p interpolation between the k-points): 2.0 min on 4 vCPUs (Intel Xeon).", "r²SCAN+rVV10 single point with independent-particle optics (10 atoms, 72 k-points, 1 k-point for the optics, 19 empty bands): 38 s on 4 vCPUs (Intel Xeon).", "Together these used 14 vCPU-minutes."]}}